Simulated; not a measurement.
{"formula": "MnNi9Al2", "space_group": "P4/mmm", "property": "orbital make-up of the electronic states", "method": {"name": "r²SCAN, with Löwdin's projections of the states", "program": "our DFT code", "known_error": "In our tests on 61 crystals, our DFT code and VASP agreed within 0.05 eV on a centre and 1 point on a share nine times in ten, but another choice of orbitals often changes a share by 10 to 60% of itself, and typically moves a centre by 0.1 eV, or by 0.3 for an early metal's d and 0.7 for a metal's p."}, "notes": ["Our DFT code projects the states on free atoms' orbitals, made orthogonal by Löwdin's method, and our own script averages over energy, so counts and shares are approximate.", "A shell's centre is the mean energy of the middle 80% of its filled states, over all its element's atoms, and its marks are the means around their 10% and 90% points. Its count includes its share of the bonds, so a formally empty shell has one too.", "Energies are from the Fermi level, and states are counted down to −12 eV, or −17 for Al 3p. A shell may have gaps between its marks, so its centre is a mean and needn't be a level. Weight in a distant band can pull a mark far out, and the centre too.", "Densities of states are of both spins, and are converged to about 5%, except beside narrow peaks and in dips. Those at the Fermi level are averaged over about 0.1 eV, so beside a steep edge they take in its tail.", "The rest of the states lies in shells that aren't named, such as most elements' outer s, or in no orbital, as between the atoms. Most metals' empty p shells aren't projected on, so their neighbours' counts and shares take in part of that weight.", "The remaining notes are on the crystal's structure and ground state.", "r²SCAN can give a metal moments that are too large, or that the real one lacks, and can choose the wrong order."], "structure": {"cell": {"a": 3.539, "c": 10.576}, "sites": [["Mn", "1a", 0, 0, 0], ["Ni", "1c", 0.5, 0.5, 0], ["Ni", "2e", 0, 0.5, 0.5], ["Ni", "2h", 0.5, 0.5, 0.3344], ["Ni", "4i", 0, 0.5, 0.1681], ["Al", "2g", 0, 0, 0.3341]], "relaxed_in": "r²SCAN", "starting_structure": "a calculated one from the Alexandria database"}, "values": {"filled_shells": {"Mn 3d": {"electrons_per_atom": 5.7, "centre_eV": -2.59, "lower_mark_eV": -4.6, "upper_mark_eV": -0.7}, "Ni 3d": {"electrons_per_atom": 8.8, "centre_eV": -2.1, "lower_mark_eV": -3.9, "upper_mark_eV": -0.8}, "Al 3p": {"electrons_per_atom": 2.5, "centre_eV": -4.33, "lower_mark_eV": -7.3, "upper_mark_eV": -1.6}}, "states_at_the_fermi_level_per_eV_per_atom": 0.56, "mean_states_per_eV_per_atom_in_ranges_from_the_fermi_level": {"−1.5 to 0 eV": 1.83, "−0.3 to 0 eV": 0.6, "0 to 0.3 eV": 0.61, "0 to 1.5 eV": 0.43}, "shares_at_the_fermi_level_percent": {"Ni 3d": 73, "Mn 3d": 6, "Al 3p": 5, "the rest": 17}, "states_at_the_fermi_level_per_eV_per_atom_of_its_element": {"Mn 3d": 0.38, "Ni 3d": 0.54, "Al 3p": 0.16}}, "ground_state": {"method": "r²SCAN", "program": "our DFT code", "energy_above_hull_meV_per_atom": 8, "magnetic_order": "ferromagnetic"}, "notes_on_the_results": {"notes": ["Within 1.5 eV of the Fermi level the density of states, per eV and atom and averaged over about 0.1 eV, is highest (2.86) at −0.90 eV. Within 1.5 eV of the Fermi level it is lowest (0.24) at +0.85 eV."]}, "run_times": {"this_property": ["Our DFT code, r²SCAN single point with density of states (12 atoms, 400 k-points, 2,527-point k-mesh for the density of states, spin-polarised): 2.6 min on 16 vCPUs (Intel Xeon)."]}}